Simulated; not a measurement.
{"film": "amorphous In–Ga–Zn oxide (In:Ga:Zn = 2:1:2)", "defect": "one added H", "method": "Plane-wave PAW DFT in VASP 6.6.1, with the potentials In_d, Ga_d_GW, Zn, O and H, at 450 eV, in a periodic amorphous cell of about 72 metal atoms, made self-consistent at the one k-point (¼, ¼, ¼). Each run begins with a rough one in PBEsol, which in a charged cell gives a BRMIX warning, as it starts from neutral atoms. Every run is a single point at a structure that r²SCAN relaxed in our DFT code, in a cell that a learned potential had quenched. A defect's structure is a minimum from a search about one site. It needn't be the lowest there, nor its charge the stable one. The cell has one defect for about 100 O, and a uniform background cancels any charge. Its O are matched to the perfect film's by the least movement, which also names any vacant site, and a distance from the defect is from the nearest of that site and its H. r²SCAN and LAK are meta-GGAs, and HSE06 is a screened hybrid. A quadrupole coupling, as NMR sees it, is C_Q = eQV_zz/h, where V_zz is the largest principal value in size of the electric field gradient at the nucleus, with the atoms at rest and no spin. η is that tensor's asymmetry, from 0 to 1, and near 1 the sign of C_Q means little. Q is 2.85783 for ²H, −25.58 for ¹⁷O, 772 for ¹¹⁵In, 107 for ⁷¹Ga and 122 for ⁶⁷Zn, in mb (Pyykkö, Mol. Phys. 116, 1328, 2018), the last good to 8%. The cores are frozen, so their polarisation is left out. The atoms described are any H, any hydroxyl's O, the nearest metal to any H on metal and, where electrons are trapped, the nearby metal or pair of metals whose spheres gain most s electrons in r²SCAN. Beside an H, those must also match the metals that hold the electrons in our DFT code. If that leaves no O or no metal, the most changed one is added, which is that within 4 Å whose 1s level the defect moves most, up or down. In, Ga and Zn count as bonded to O within 2.65, 2.35 and 2.5 Å, and to H within 2.45, 2.2 and 2.25, and H to O within 1.3.", "film's_making": "The film is modelled by 7 cubic, periodic and stoichiometric cells of 161 atoms, with no surface and no hydrogen of their own. A learned potential cooled each from a melt, at 10 K/ps from 1,900 to 700 K, at no pressure. 1 more of this film's cells was dropped for beginning to crystallise. r²SCAN relaxed the cells to zero pressure, though a cube keeps a shear stress of about 1 GPa, and aged them: it put a vacancy (neutral, and +2) or a proton at each O, or a hydride beside each metal atom, relaxed, undid that and relaxed again, and kept any form that was over 0.04 eV lower with no O–O or metal–metal bond. A wider search can still find lower ones. A sputtered or ALD film isn't made so, and its structure may differ.", "known_errors": "Against PySCF's r²SCAN with all electrons in 11 small molecules, the gradients at In, Ga and Zn were on average 10 to 12% too small with the usual potentials, and 2 to 4% with semicore ones, which free the next s and p shells. With either they were about 4% too small at O, and 3% too large at H. In four cells of amorphous InGaZnO₄, semicore potentials raised In's by 10%, Ga's by 9% and Zn's by 4%. No value here is corrected for that. In five defects' cells with the usual potentials, a cutoff of 600 eV or four k-points moved an element's in r²SCAN by under 1% on average. No larger cell was tried, and no second code has repeated a film.", "lab_check": "Against seven measured couplings of Zn, Ga and O in crystalline oxides and hydroxides, r²SCAN's median miss was 20%, which misses our bar of 15%, LAK's 20% and HSE06's 18%. r²SCAN's were 20 to 26% too small at three Ga, 43% at the one Zn, and up to 17% too large at three O. With semicore potentials, which we tried afterwards, its median miss was 18%. We found none at In or H, or in a film.", "series": "Quadrupole couplings: added H atoms in amorphous In–Ga–Zn oxide (In:Ga:Zn = 2:1:2)", "cell": {"name": "cell 2, site 106", "atoms_with_no_defect": "In28 Ga14 Zn28 O91", "side_Å": 12.71, "film's_density_g/cm³": 6.03}, "charge": "−1", "hydrogen_is": "a hydroxyl", "atoms_within_4_Å_of_the_defect_or_described_below,_by_their_numbers_in_this_cell,_xyz_in_Å": "H 161: 0.00 0.00 0.00; O 159: -0.09 0.53 -0.80; O 115: -0.99 -2.05 -0.60; Zn 45: 1.42 -0.12 -2.08; O 153: -2.01 0.22 1.59; In 25: 0.83 2.55 -0.24; Ga 30: -1.53 -0.94 -2.01; O 157: 0.54 -1.98 1.90; Ga 38: -2.65 1.25 0.13; O 143: 1.93 -1.81 -1.35; Ga 29: -0.78 0.97 2.77; In 2: 0.86 -2.96 0.03; O 106: -2.88 -0.07 -1.12; O 102: 2.49 1.32 -1.37; Zn 62: -2.40 -1.75 1.03; O 127: -1.57 2.74 0.17; O 144: -0.65 0.02 -3.30; O 149: 1.07 1.33 3.13; Zn 67: 2.36 -1.70 2.33; Zn 64: 3.75 0.46 -0.16; Zn 65: 2.28 2.47 1.86; O 141: 3.66 -0.99 1.15", "about_this_form": ["In r²SCAN this form's highest filled level lies over the conduction edge or within 0.3 eV of it, so in a larger cell the band may take its electrons.", "Its H is bonded as at charge +1, and metals nearby trap the two further electrons. Except in Ga-rich films with no In, such forms nearly always lie over their site's form at +1 in HSE06, even with the Fermi level at the conduction edge.", "The film doesn't go back once this defect is undone, so its changes include a lasting rearrangement."], "nuclei": [{"nucleus": "²H of atom 161", "is": "a hydroxyl's H", "neighbours_(and_how_many_O_each_metal_has)": "nearest O at 0.967 and 2.35 Å; its O has Zn at 2.08 Å (5 O), In at 2.29 Å (4 O)", "C_Q_MHz": {"r²SCAN": 0.302, "LAK": 0.303, "HSE06": 0.304}, "η": {"r²SCAN": 0.02, "LAK": 0.02, "HSE06": 0.02}}, {"nucleus": "¹⁷O of atom 159", "is": "a hydroxyl's O", "neighbours_(and_how_many_O_each_metal_has)": "Zn at 2.08 Å (5 O), In at 2.29 Å (4 O); H at 0.967 Å", "from_the_defect_Å": 0.97, "in_the_perfect_film": "Ga at 1.89 Å (5 O), Zn at 1.96 Å (5 O), In at 2.10 Å (5 O)", "moved_from_there_Å": 1.88, "in_the_perfect_film_in_r²SCAN": {"C_Q_MHz": 5.58, "η": 0.62}, "C_Q_MHz": {"r²SCAN": -6.88, "LAK": -7.31, "HSE06": -6.87}, "η": {"r²SCAN": 0.3, "LAK": 0.26, "HSE06": 0.3}}, {"nucleus": "¹¹⁵In of atom 25", "is": "a metal with a share of the trapped electrons", "neighbours": "O at 2.19, 2.29, 2.36 and 2.45 Å; nearest metal Zn at 2.55 Å", "from_the_defect_Å": 2.69, "in_the_perfect_film": "O at 2.10, 2.13, 2.15, 2.22 and 2.28 Å; nearest metal Zn at 3.02 Å", "moved_from_there_Å": 0.53, "s_electrons_gained_in_r²SCAN": 0.23, "in_the_perfect_film_in_r²SCAN": {"C_Q_MHz": -175, "η": 0.74}, "C_Q_MHz": {"r²SCAN": -287, "LAK": -302, "HSE06": -309}, "η": {"r²SCAN": 0.37, "LAK": 0.35, "HSE06": 0.36}}], "other_atoms_within_4_Å": {"columns": "the atom (and its neighbours), its distance from the defect in Å, C_Q in MHz in the perfect film in r²SCAN, the same here in r²SCAN, LAK and HSE06, and η here in r²SCAN", "rows": ["O 115 (In2GaZn) 2.35 -2.41 2.17 2.16 2.15 0.92", "Zn 45 (5 O, was 4 O) 2.52 26.0 -16.5 -16.8 -17.2 0.30", "O 153 (Ga2Zn) 2.57 4.40 4.79 4.51 4.96 0.77", "Ga 30 (4 O) 2.69 12.0 -17.0 -17.1 -17.5 0.78", "O 157 (InGaZn) 2.80 4.30 3.93 3.59 4.15 0.82", "Ga 38 (4 O) 2.93 22.1 26.8 26.7 27.5 0.37", "O 143 (In2Zn, was In2Zn2) 2.97 -2.72 4.17 3.76 4.43 0.70", "Ga 29 (4 O, was 5 O) 3.04 13.7 31.2 31.3 32.2 0.34", "In 2 (5 O) 3.08 185 226 224 240 0.40", "O 106 (Ga2Zn) 3.09 4.73 4.60 4.37 4.73 0.46", "O 102 (In2Zn2) 3.14 -3.61 2.37 2.31 2.55 0.42", "Zn 62 (5 O) 3.14 -17.9 -15.5 -15.9 -15.9 0.36", "O 127 (In2GaZn, was InGaZn) 3.16 -3.37 -2.84 -2.72 -3.01 0.43", "O 144 (InGa2Zn) 3.36 3.02 5.18 4.93 5.34 0.33", "O 149 (In2GaZn) 3.56 -1.32 2.48 2.40 2.44 0.53", "Zn 67 (4 O) 3.73 -15.8 18.4 18.6 -19.2 0.98", "Zn 64 (4 O, was 5 O) 3.78 -21.0 30.4 31.0 30.8 0.14", "Zn 65 (3 O, was 4 O) 3.84 -33.3 16.7 17.2 17.7 0.96", "O 141 (InZn3) 3.96 1.79 2.52 2.16 2.73 0.46"]}, "run_times": ["r²SCAN ground state, with core levels and field gradients, in VASP, 2 runs (161 to 162 atoms): 639 to 680 s each on 16 vCPUs (AMD EPYC).", "LAK ground state, with core levels and field gradients, in VASP (162 atoms): 675 s on 16 vCPUs (Intel Xeon).", "HSE06 ground state, with core levels and field gradients, in VASP (162 atoms): 3,376 s on 16 vCPUs (Intel Xeon)."]}